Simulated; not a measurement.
{"property": "capture of carriers at a defect's level", "host": "α-quartz SiO₂", "formula": "SiO2", "space_group": "P3_221", "defect": "Al on a site of Si next to S on a site of O", "symbol": "Al_Si–S_O", "level": "(0/-1)", "series": ["Capture at the levels of Al_Si–S_O in α-quartz SiO₂", "Capture at the (0/-1) level of Al_Si in α-quartz SiO₂, alone and with a neighbouring defect", "Capture at the (0/-1) level of S_O in α-quartz SiO₂, alone and with a neighbouring defect"], "method": "Every value is calculated by DFT, and not measured, in our plane-wave PAW DFT code. Each is under its method's name: the screened hybrid HSE06; DD-r²SCAN, which is r²SCAN with a share of 1/ε∞ = 0.417 of unscreened exact exchange; the middle-range hybrid HISS; or plain r²SCAN, whose gap is too narrow. The cell has 144 sites, on r²SCAN's lattice, with one mean-value k-point and smooth cutoffs centred on 510 eV (HSE06 and HISS) and 540 eV (DD-r²SCAN and r²SCAN). Each charge's start came from a search of many sites, shapes and spins in r²SCAN and HSE06, on an earlier build. HSE06 relaxed those starts. To find two states that a downhill path joins, one charge's structure is then given the other charge and relaxed. Each method relaxed both states at those spins, and followed each along the line through the minima, with closed shells kept unpolarised. Lower electronic states were searched for at both minima's structures, and not at the other points. The points take a looser SCF tolerance than the default, which moved a test's energy by under 0.2 meV. Where the carrier leaves its orbital on the defect, the difference of the two curves is extended as a straight line. Levels have Kumagai and Oba's correction (Phys. Rev. B 89, 195205), and count from that method's own band edges. The ions beyond the cell are added, as a second vibration that a point charge displaces, to the relaxation energies, Huang–Rhys factors, light, barriers and cross-sections. Cross-sections follow Alkauskas, Yan and Van de Walle (Phys. Rev. B 90, 075202), on each method's anharmonic curves. All take HSE06's electron–phonon coupling with the bands within 26 meV of the edge, uncorrected for the cell's charge, and a point charge's Sommerfeld factor at HSE06's harmonic mean mass. That analysis is by our own code. There is no spin–orbit coupling, dispersion term, vibrational entropy or narrowing of the gap by vibrations.", "lab_check": {"result": "This kind missed most of the marks that were set before it was compared with measurements. Only its levels passed. The figures are HSE06's, mostly for Si, Ge and GaN, and no gate oxide or silicon nitride was checked.", "levels": "Passed in HSE06 and DD-r²SCAN, and missed in the other two. 55 of 57 were found, and missed by 0.13 eV on average (10% of the gap), and by up to 0.67. DD-r²SCAN's missed by 0.13, HISS's by 0.18 and r²SCAN's by 0.28. Differences within a host missed by 0.14 eV, which is 90% of their mean size, though those over 0.2 eV had the right sign in 93% of pairs. The only three in oxides (Ga₂O₃ and ZnO) were all about 0.4 eV too shallow (34 to 71% of their depth). HSE06's gaps of GaN and AlN are 8% too narrow, and the other hybrids' 5 to 16% too wide. Oxides' gaps may be further off.", "relaxation_energies": "Missed. 20 were too large by 0.17 eV on average (53% of the measured mean), as an offset and not a factor, and the other hybrids' were larger still. In GaN about 0.07 eV of that comes from how the measured ones are defined. Changes within a host were good to 28%, and those over 0.1 eV had the right sign in 96% of pairs. Ten phonon energies were 37% too low, largely as they leave out the ions beyond the cell.", "light": "Missed. All 16 energies were too low, by 0.45 eV on average (17%; DD-r²SCAN's missed by 12% and HISS's by 11%) and by up to 1.3 in ZnO, though changes over 0.2 eV within a host all had the right sign. Ten widths in GaN were within 11% on average, but their order was unreliable.", "cross_sections": "Missed badly. 30 of 44 got a value. The 16 that release under three times their relaxation energy were off by a median factor of 10, and by up to 10⁵. The other 14 were off by a median factor of about 6,000, and by up to 10¹⁰ or more, nearly all too low, as were all 7 at attractive centres.", "barriers": "Missed. The cross-sections' own had a value for only 11, which missed by 0.02 eV on average, or as much as their size. Of the 16 classical barriers on the curves, 8 were under 0.1 eV, and the rest were 0.12 to 2.3 eV. So a high barrier or a small cross-section here doesn't show that the real capture is slow."}, "known_error": "A random sample, of 69 levels of 25 defects, was repeated in HSE06 in a cell about twice as large, at one k-point. In gaps over 2 eV the levels moved by 0.3% of the gap on average, the relaxation energies by 1.5% of their mean and the barriers by 5% of theirs. In narrower gaps those were 1.3%, 7% and 27%, the last mostly in a few cases. Cross-sections typically moved under twofold, but at worst by over 10⁵ (in Ge). By the later, fuller set of those repeats, about one in nine distances between the minima, and one in seven Huang–Rhys factors, moved by 10% or more. Searching 26 crossings in all coordinates changed their barriers by about 20% of their mean, and lowered 5 by over 0.1 eV. In a small cell, VASP's HSE06 repeated 172 sums of the two relaxation energies to 0.3% of their mean in the wider gaps, and to 0.5% in the narrower. In one more it ended in another electronic state, and was 55% higher. A barrier that rests on an extended curve is rough. Searching 61 defects again, with three times the random moves, found a lower state at 7 of their 183 stable charges (4%).", "definitions": "Q is the mass-weighted distance along the straight line from the higher charge's minimum (x = 0) to the lower's (x = 1). A charge's relaxation energy is its energy at the other's structure above its own minimum. Its phonon energy is from the cell's curvature along Q about that minimum, and its Huang–Rhys factor counts the phonons in its relaxation. A barrier on the curves is the least classical energy at which the two states meet, with the carrier at its band's edge. Tunnelling or a crossing off the line can make a real activation energy far lower, and a repulsive centre's field adds to it. Marcus's is (released − λ)²/4λ, for the mean relaxation energy λ, where the two are within twofold. A capture is inverted if it releases more than the final charge's relaxation energy. Light's energies are vertical ones, between the level and that band's edge. They're given where they lie in the gap and both charges keep the carrier on the defect, and don't show that it glows. A width is at half height, for a Gaussian. It takes one vibration along the line for all those in the cell, and so is narrower than they would give wherever soft and stiff ones both take part. A cross-section is for direct capture by many phonons alone, into one final structure, and is the coefficient over √(3kT/m), with the density-of-states mass. It leaves out capture through excited or hydrogen-like states, other vibrations, Auger capture and light, so a real one can be far larger. The carrier is taken to be in its band, though many oxides trap holes by themselves. A host's atom between the sites, with an empty site beside it, has sometimes just swung aside by about 1 Å, with its bonds whole. A small v is a vacancy.", "notes_with_values_in_HSE06_unless_they_name_another_method": ["Some of these results are doubtful; see the notes after them."], "band_gap_eV": {"HSE06": 7.82, "DD-r²SCAN": 10.58, "HISS": 8.97, "r²SCAN": 6.61}, "level_above_valence_band_eV": {"HSE06": 3.01, "DD-r²SCAN": 4.74, "HISS": 3.73, "r²SCAN": 2.2}, "distance_between_the_minima_u½Å": {"HSE06": 2.15, "DD-r²SCAN": 2.12, "HISS": 2.13, "r²SCAN": 2.14}, "longest_move_of_an_atom_Å": {"HSE06": 0.18, "DD-r²SCAN": 0.19, "HISS": 0.18, "r²SCAN": 0.16}, "part_of_each_relaxation_energy_from_ions_beyond_the_cell_eV": 0.33, "states": [{"charge": 0, "net_spin_μB": 1, "structure_in_HSE06": "One Al lies 0.45 Å from a 4-fold site of Si, with 3 O at 1.69 to 1.71 Å and 1 S at 2.32 Å. One S lies 0.60 Å from a 2-fold site of O, with 1 Si at 2.12 Å and 1 Al at 2.32 Å. Those two atoms are 2.32 Å apart.", "relaxation_energy_eV": {"HSE06": 1.06, "DD-r²SCAN": 1.14, "HISS": 1.13, "r²SCAN": 0.96}, "phonon_energy_meV": {"HSE06": 36, "DD-r²SCAN": 38, "HISS": 37, "r²SCAN": 34}, "Huang_Rhys_factor": {"HSE06": 23.0, "DD-r²SCAN": 24.0, "HISS": 24.0, "r²SCAN": 21.0}}, {"charge": -1, "net_spin_μB": 0, "structure_in_HSE06": "One Al lies on a 4-fold site of Si, with 3 O at 1.71 to 1.73 Å and 1 S at 2.21 Å. One S lies 0.63 Å from a 2-fold site of O, with 1 Si at 2.03 Å and 1 Al at 2.21 Å. Those two atoms are 2.21 Å apart.", "relaxation_energy_eV": {"HSE06": 1.12, "DD-r²SCAN": 1.19, "HISS": 1.18, "r²SCAN": 1.06}, "phonon_energy_meV": {"HSE06": 39, "DD-r²SCAN": 42, "HISS": 41, "r²SCAN": 38}, "Huang_Rhys_factor": {"HSE06": 23.0, "DD-r²SCAN": 23.0, "HISS": 23.0, "r²SCAN": 22.0}}], "electron_capture": {"reaction": "Al_Si–S_O(0) + e⁻ → Al_Si–S_O(-1)", "centre": "neutral", "energy_released_eV": {"HSE06": 4.81, "DD-r²SCAN": 5.84, "HISS": 5.25, "r²SCAN": 4.41}, "barrier_on_the_curves_eV": {"HSE06": "over 2.5", "DD-r²SCAN": "over 2.5", "HISS": "over 2.5", "r²SCAN": "over 2.5"}, "Marcus's_barrier_eV": {"HSE06": "over 2.5", "DD-r²SCAN": "over 2.5", "HISS": "over 2.5", "r²SCAN": "over 2.5"}, "emitted_light_eV": {"HSE06": 3.69, "DD-r²SCAN": 4.66, "HISS": 4.07, "r²SCAN": 3.35}, "its_width_at_0_K_eV": {"HSE06": 0.63, "DD-r²SCAN": 0.64, "HISS": 0.64, "r²SCAN": 0.61}, "absorbed_light_that_frees_the_carrier_eV": {"HSE06": 5.87, "DD-r²SCAN": 6.99, "HISS": 6.38, "r²SCAN": 5.37}, "doubts_on_the_cross_section": "In HSE06 the capture releases over three times its relaxation energy, where one vibration gives far too little, and other routes usually take over.", "direct_multiphonon_cross_section_at_300_K_cm²": {"HSE06": "under 1e-24", "DD-r²SCAN": "under 1e-24", "HISS": "under 1e-24", "r²SCAN": "under 1e-24"}, "in_HSE06": {"coupling_eV_per_u½Å": 0.0093, "coupling_taken_at": "Al_Si–S_O(-1)", "Sommerfeld_factor_at_300_K": 1.0}}, "hole_capture": {"reaction": "Al_Si–S_O(-1) + h⁺ → Al_Si–S_O(0)", "centre": "attractive", "energy_released_eV": {"HSE06": 3.01, "DD-r²SCAN": 4.74, "HISS": 3.73, "r²SCAN": 2.2}, "barrier_rests_on_an_extended_curve_in": "DD-r²SCAN and r²SCAN", "barrier_on_the_curves_eV": {"DD-r²SCAN": "over 2.5"}, "Marcus's_barrier_eV": {"HSE06": 0.85, "DD-r²SCAN": "over 2.5", "HISS": 1.43, "r²SCAN": 0.35}, "emitted_light_eV": {"HSE06": 1.96, "DD-r²SCAN": 3.59, "HISS": 2.59, "r²SCAN": 1.24}, "its_width_at_0_K_eV": {"HSE06": 0.61, "DD-r²SCAN": 0.63, "HISS": 0.63, "r²SCAN": 0.58}, "absorbed_light_that_frees_the_carrier_eV": {"HSE06": 4.14, "DD-r²SCAN": 5.92, "HISS": 4.91, "r²SCAN": 3.26}, "doubts_on_the_cross_section": "With the coupling at Al_Si–S_O(-1) instead, HSE06 gives 9.6e-22 cm². An attractive centre often captures much faster through its hydrogen-like states.", "direct_multiphonon_cross_section_at_300_K_cm²": {"HSE06": 4.4e-20, "DD-r²SCAN": "under 1e-24", "HISS": 1.6e-23, "r²SCAN": 1e-16}, "in_HSE06": {"coupling_eV_per_u½Å": 0.013, "coupling_taken_at": "Al_Si–S_O(0)", "Sommerfeld_factor_at_300_K": 63.0, "coefficient_at_300_K_cm³_per_s": 2.5e-13, "cross_section_cm²": {"150 K": 2.9e-20, "450 K": 1.2e-19}, "its_activation_energy_near_300_K_eV": 0.04}}, "agreement_between_methods": {"the_level_lies": {"in the gap's lower half": "HSE06, DD-r²SCAN, HISS and r²SCAN"}, "the_lower_barrier_on_the_curves_is": {"the hole's": "HSE06, HISS and r²SCAN", "neither, within 0.05 eV or both too high": "DD-r²SCAN"}, "the_electron's_capture_is": {"inverted": "HSE06, DD-r²SCAN, HISS and r²SCAN"}, "the_hole's_capture_is": {"inverted": "HSE06, DD-r²SCAN, HISS and r²SCAN"}, "range_of_λ_among_the_hybrids_as_percent_of_its_mean": 7}, "atoms_in_HSE06": {"orbital_that_takes_the_carrier": "By Löwdin's projections at x = 0.5 and one k-point, which can make like atoms differ, it has 80% on S1 (mostly p), and 0% on the half of the atoms that is furthest from the defect.", "bonds_and_near_distances_that_change_most_Å_from_0_to_-1": ["Al1–S1 2.322 → 2.208", "Si1–S1 2.124 → 2.027", "Si1–O5 1.592 → 1.622", "O2–Al1 1.693 → 1.723", "O4–Si1 1.591 → 1.616", "O6–Si1 1.596 → 1.621"], "columns": "atom | place at x = 0, in Å from the defect's middle | move to x = 1, in Å | moments at x = 0 and 1, in μB | Bader charges likewise", "nearest_atoms": ["Al1 | 0.57 0.65 -0.78 | -0.10 -0.09 0.11 | 0.02 0.00 | 2.56 2.55", "S1 | -0.57 -0.65 0.78 | 0.00 -0.01 0.08 | 0.78 0.00 | -0.78 -1.49", "O2 | 2.00 0.80 0.12 | 0.03 -0.04 -0.08 | 0.02 0.00 | -1.67 -1.68", "O3 | 0.46 -0.60 -1.94 | 0.05 0.08 -0.08 | 0.03 0.00 | -1.66 -1.68", "Si1 | -2.44 0.17 1.36 | 0.08 -0.01 -0.02 | 0.04 0.00 | 3.25 3.23", "O4 | -3.17 -1.11 1.96 | -0.05 0.05 -0.01 | 0.00 0.00 | -1.68 -1.69", "O5 | -2.14 1.28 2.47 | -0.12 0.05 0.00 | 0.03 0.00 | -1.67 -1.68", "O6 | -3.23 0.74 0.10 | 0.01 0.03 0.01 | 0.01 0.00 | -1.67 -1.68", "O7 | 0.39 -0.70 3.70 | 0.02 -0.07 0.11 | 0.02 0.00 | -1.67 -1.68"]}, "curves_in_HSE06": {"columns": "x | Q in u½Å | the cell's energy in eV above its own minimum, of Al_Si–S_O(0) | of Al_Si–S_O(-1). Brackets mark a point that the curve leaves out, as one charge's electrons are changing their state there or before it, and a dash one that wasn't obtained.", "points": ["-1.94 | -4.17 | 2.604 | 6.204", "-1.43 | -3.07 | 1.402 | 4.301", "-0.93 | -2.00 | 0.598 | 2.786", "-0.44 | -0.95 | 0.137 | 1.600", "0.00 | 0.00 | 0.000 | 0.790", "0.25 | 0.54 | 0.044 | 0.452", "0.50 | 1.07 | 0.178 | 0.205", "0.75 | 1.61 | 0.403 | 0.052", "1.00 | 2.15 | 0.724 | 0.000", "1.41 | 3.03 | 1.462 | 0.149", "1.82 | 3.91 | 2.443 | 0.611", "2.23 | 4.79 | (3.611) | 1.409", "2.65 | 5.69 | – | 2.607"]}, "host_crystal": {"primitive_cell_Å": ["4.9192 0.0000 0.0000", "-2.4596 4.2602 0.0000", "0.0000 0.0000 5.4160"], "supercell_matrix": [[-2, 1, 0], [-2, -3, 0], [2, 1, 2]], "nearest_image_Å": 13, "means_over_directions_in_r²SCAN": {"optical_permittivity": 2.4, "static_permittivity": 4.5, "mean_longitudinal_optical_phonon_meV": 124}, "masses_of_one_band_and_valley_in_HSE06": {"electron": {"density_of_states": 0.49, "harmonic_mean": 0.49}, "hole": {"density_of_states": 4.2, "harmonic_mean": 3.0}}}, "notes_on_the_results": {"notes_with_values_in_HSE06_unless_they_name_another_method": ["A level that involves a strongly relaxed state can depend on the cell. "]}, "run_times": ["HSE06 relaxation and search for lower electronic states in our DFT code, 3 runs (144 atoms): 18 to 32 s each on one H100.", "HSE06 in our DFT code: both charges' relaxations, the points of both curves, and the searches for lower electronic states (144 atoms): 176 s on one H100.", "HSE06 relaxation of the perfect supercell, and band edges in the primitive cell, in our DFT code (144 atoms): 15 s on one H200.", "HSE06 electron–phonon couplings with the band edges in our DFT code (144 atoms): 133 s on one H100.", "DD-r²SCAN in our DFT code: both charges' relaxations, the points of both curves, and the searches for lower electronic states (144 atoms): 239 s on one H100.", "DD-r²SCAN relaxation of the perfect supercell, and band edges in the primitive cell, in our DFT code (144 atoms): 14 s on one H200.", "HISS in our DFT code: both charges' relaxations, the points of both curves, and the searches for lower electronic states (144 atoms): 195 s on one H100.", "HISS relaxation of the perfect supercell, and band edges in the primitive cell, in our DFT code (144 atoms): 24 s on one H200.", "r²SCAN in our DFT code: both charges' relaxations, the points of both curves, and the searches for lower electronic states (144 atoms): 541 s on 32 vCPUs (AMD EPYC 9755).", "r²SCAN relaxation of the perfect supercell, and band edges in the primitive cell, in our DFT code (144 atoms): 10 s on 32 vCPUs (AMD EPYC)."]}